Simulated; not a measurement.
{"formula": "Sc2Rh2O7", "space_group": "Fd-3m", "property": "electric field gradients and quadrupole couplings", "method": {"name": "r²SCAN", "program": "dft", "known_error": "In our tests on 74 crystals, none a known magnet or with a U, 83 quadrupole couplings lay typically 10% from the measured ones, but small ones can be far off, and in four salts with nearly degenerate d orbitals Fe's Mössbauer splittings were mostly 1.6 to 3 times too large."}, "notes": ["The gradients are for atoms at rest. Vzz is the tensor's principal value of largest size. A coupling is the size of eQVzz/h, for the isotope's tabulated quadrupole moment Q (Stone, IAEA, INDC(NDS)-0833, 2021). A site's number counts its element's sites in the structure's order.", "The gradients are those of the magnetic state, whose order, uneven filling of the orbitals or slight distortion can give a site a gradient or an asymmetry that the structure's symmetry forbids. Where it makes a site's atoms differ, the largest is given. An NQR line leaves out the hyperfine field of that order, which would split it.", "The remaining notes are on the crystal's structure and ground state.", "Without a U, r²SCAN can turn an insulating oxide or halide with moments into a metal.", "r²SCAN can give a metal moments that are too large, or that the real one lacks, and can choose the wrong order."], "caution": "Some of these results are doubtful; see the notes after them.", "values": {"sites": {"Sc": {"Vzz_1e21_V_per_m2": -4.3, "asymmetry": 0.0, "Vzz_axis": "along ⟨111⟩ (towards a neighbouring O)", "isotope": "45Sc", "quadrupole_coupling_size_MHz": 22.9, "highest_NQR_line_MHz": 4.91}, "Rh": {"Vzz_1e21_V_per_m2": -6.91, "asymmetry": 0.0}, "O1": {"Vzz_1e21_V_per_m2": 0.0}, "O2": {"Vzz_1e21_V_per_m2": 6.18, "asymmetry": 0.84, "isotope": "17O", "quadrupole_coupling_size_MHz": 3.83, "highest_NQR_line_MHz": 1.04}}}, "structure": {"origin_choice": 2, "cell": {"a": 9.801}, "sites": [["Sc", "16c", 0, 0, 0], ["Rh", "16d", 0.5, 0.5, 0.5], ["O", "8a", 0.125, 0.125, 0.125], ["O", "48f", 0.4065, 0.125, 0.125]], "relaxed_in": "r²SCAN", "starting_structure": "a calculated one from the Alexandria database"}, "ground_state": {"method": "r²SCAN", "program": "dft", "energy_above_hull_meV_per_atom": 71, "magnetic_order": "ferromagnetic"}, "notes_on_the_results": {"notes": ["Among the atoms of Sc, Vzz lies along 4 different directions.", "At Rh and O2, a coarser mesh of k-points may change the gradient by up to a quarter, or by 0.04 × 10²¹ V/m² where it is small.", "Where the asymmetry is near 1, Vzz's sign and axis say little.", "The remaining notes are on the crystal's structure and ground state.", "The Rh ions lie on a symmetry axis and, by a rough count from the net moment, may have their d level partly filled, and no run started from a Jahn–Teller distortion that alternates from ion to ion. So r²SCAN could have missed a gap that needs such a distortion, or an order of the orbitals or charges.", "The ground state leaves out spin–orbit coupling, which is strong on Rh, and can change or remove the moments, and with them the order and any gap."]}, "run_times": {"this_property": ["r²SCAN single point with electric field gradients, 2 runs (22 atoms, spin-polarised): 25 s (9×9×9 k-mesh) and 25 s (7×7×7 k-mesh) on 16 vCPUs (AMD EPYC)."]}}